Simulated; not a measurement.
{"formula": "Y2Ni3Al9", "space_group": "C2/c", "property": "Bader charges", "method": {"name": "r²SCAN, with Bader's analysis of the density", "program": "our DFT code", "known_error": "In our tests on over 100 crystals, our DFT code's and VASP's mean charges of an element differed by 0.01 e in the median, and by about 0.3 e at most, in perchlorates, where our DFT code's match a calculation with all the electrons."}, "notes": ["Sites are numbered by element in the order of the structure's list, and are given only where an element's atoms differ by 0.05 e or more.", "A Bader charge is not an oxidation state: in a salt it's usually smaller, and in an alloy it also counts how the atoms share the space.", "Our own script averages the atoms' charges, and gives any maximum of the density on a bond between two like atoms of a non-metal or metalloid to those atoms.", "Electrons between the atoms, as in an electride, count as an atom's unless the density has a maximum there."], "structure": {"cell": {"a": 12.895, "b": 7.388, "c": 10.183, "beta": 114.87}, "sites": [["Y", "8f", 0.1698, 0.0842, 0.25], ["Ni", "4c", 0.25, 0.25, 0], ["Ni", "8f", 0.0855, 0.2437, 0.5007], ["Al", "4e", 0, 0.3675, 0.25], ["Al", "8f", 0.06, 0.0811, 0.9293], ["Al", "8f", 0.0991, 0.4145, 0.0459], ["Al", "8f", 0.1051, 0.3136, 0.7475], ["Al", "8f", 0.2268, 0.4167, 0.4315]], "relaxed_in": "r²SCAN", "starting_structure": "a calculated one from the Alexandria database"}, "values": {"mean_charges_e": {"Y": 1.4, "Ni": -3.0, "Al": 0.69}, "charges_of_unlike_sites_e": {"Ni1": -2.91, "Ni2": -3.04, "Al1": 0.52, "Al2": 0.75, "Al3": 0.93, "Al4": 0.46, "Al5": 0.7}, "mean_basin_volumes_Å3": {"Y": 15.5, "Ni": 25.1, "Al": 12.6}}, "ground_state": {"method": "r²SCAN", "program": "our DFT code", "energy_above_hull_meV_per_atom": 14, "magnetic_order": "none"}, "run_times": {"this_property": ["Our DFT code, r²SCAN single point with Bader charges (28 atoms, 192 k-points): 50 s on 16 vCPUs (AMD EPYC)."]}}